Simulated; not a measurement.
{"material": "amorphous SiO₂/largely crystalline HfO₂ with an oxide layer of 50% Li and 50% Nb", "family": "dipole layers between amorphous silica and largely crystalline hafnia", "design": {"dopant": "Li", "codopant": "Nb", "share": 50}, "added_cations_1e14_per_cm2": {"Li": 3.63, "Nb": 3.63}, "method": "Learned potentials made this structure. NEP89 quenched the two films, and PET-MAD relaxed them, and then, with every mass set to 25 u, melted the middle of the stack at 5000 K, held it at 3200 K for 4.5 ps, cooled it to 1400 K in 9 ps and then to 100 K, and relaxed it. r²SCAN at 500 eV (PAW, Γ point, dipole correction) then relaxed it for up to 12 steps, towards 0.12 eV/Å. Atoms tagged 0 stayed where the potentials put them, and those tagged 2 moved as one body. The undoped stacks' and crystalline oxides' values were calculated beforehand in the DFT code, with the same PAW files. A threshold shift is the vacuum step of a blank, which is the same stack with a layer of HfO₂, less this stack's.", "check_against_measurements": "This method missed its check: for six elements, differences between mean shifts were 0.32 V off, where 0.25 was allowed and predicting no change gives 0.44. That supports a large change's direction, and not its size. The other quantities are unchecked. No measured shift was compared for Li. No measured shift was compared for Nb.", "limits": "There is no silicon channel, gate metal or fixed charge, and the layer was put at the interface by hand. The potentials have no explicit long-range electrostatics. PET-MAD's energies favour large dipoles more than r²SCAN's do, so it probably exaggerates differences between layers. The slab's free faces can set its gap. The melt's height is fixed by an assumed volume for each oxide, which the added thickness mostly repeats.", "note": "This is one small glass. Its step scatters from glass to glass by 0.6 to 1.2 V, depending on the layer, so only the mean of many is a prediction. A state's shares are as the DFT code divides it among the atoms, and another division would give other shares.", "zero_of_the_shifts": "The blank only adds HfO₂ to HfO₂, which should shift nothing, yet its vacuum step lies 0.26 ± 0.05 V from that of the stack with no layer, for an unknown cause. So the zero of these shifts is unsure by about that much, and those from the blank were mostly more negative than the measured ones.", "threshold_shift_of_all_cells_V": {"mean": -0.575, "standard_error": 0.079, "cells": 125, "mean_from_the_stack_with_no_layer": -0.315}, "r2SCAN": {"vacuum_step_hafnia_less_silica_eV": -1.172, "slab_gap_eV": 3.23, "highest_filled_state_shares": {"O": 0.92, "Si": 0.05, "Hf": 0.0, "Li": 0.02, "Nb": 0.0}, "lowest_empty_state_shares": {"O": 0.32, "Si": 0.02, "Hf": 0.01, "Li": 0.0, "Nb": 0.65}, "threshold_shift_V": -0.387, "largest_force_left_eV_per_angstrom": 0.1, "dopants": {"Li": {"effective_coordination_number": 2.64, "oxygen_bond_angstrom": 1.98, "share_of_its_oxygens_on_Si": 0.64, "share_of_its_oxygens_on_Hf": 0.64}, "Nb": {"effective_coordination_number": 4.88, "oxygen_bond_angstrom": 1.929, "share_of_its_oxygens_on_Si": 0.42, "share_of_its_oxygens_on_Hf": 0.53}}, "Si_O_Si_bridges": 39, "oxygens_on_one_Si": 18, "O_O_bonds": 0}, "structure_from_the_learned_potentials": {"cell_angstrom": [10.5, 10.5, 29.0], "elements": "O O Si O O O O Si Si O O Si O O O Si O O Si Si Si O O Si O O O Si O O Si Si O O O O O Si Si O O O Si Si O O Si O O Si O O O O O O O O O Si O Si Si O O O O Si Si O O Si O Hf O Hf O Hf Hf O O Hf Hf O O O O Hf O O O O O O O Hf O Hf O Hf O Hf O O Hf O O Hf O O O Hf O Hf O O O O O Hf O O O Hf O O O O Hf Hf O Hf Hf Hf O O O Hf O O O O O Hf Li O Li O O O O Li O O O O Li O Nb O Nb O Nb Nb", "tags": "01110100010100111001001000001100110001001010111011101010000110101111011111221112112122221122211211111212211122222222111112111212122112122221122211111111111111111111", "positions_angstrom": [[2.293, 9.936, 7.366], [7.428, 0.472, 10.429], [4.922, 7.372, 14.76], [2.14, 4.376, 12.468], [10.026, 10.475, 7.571], [8.831, 6.013, 10.869], [7.614, 9.796, 6.262], [3.198, 8.731, 6.771], [0.568, 2.601, 8.839], [3.885, 0.323, 13.084], [9.346, 1.275, 5.474], [4.669, 0.901, 14.402], [1.461, 1.271, 8.846], [9.196, 4.045, 5.605], [6.99, 7.998, 11.695], [5.263, 5.403, 9.483], [7.508, 4.885, 17.622], [6.15, 9.936, 8.418], [1.002, 10.329, 8.265], [5.842, 6.972, 11.928], [3.392, 6.002, 7.648], [3.493, 7.612, 7.924], [4.904, 7.507, 13.152], [0.441, 7.893, 5.971], [5.853, 1.203, 6.456], [0.282, 7.858, 7.613], [1.754, 5.787, 7.714], [6.083, 5.442, 6.913], [6.359, 5.449, 12.51], [0.269, 2.623, 12.335], [0.398, 6.431, 8.423], [9.341, 2.633, 6.395], [6.282, 4.331, 10.139], [2.782, 2.08, 11.385], [2.081, 8.043, 5.699], [0.166, 2.857, 7.297], [4.703, 9.292, 6.29], [1.578, 3.164, 11.535], [6.062, 10.117, 6.801], [10.09, 9.16, 5.39], [0.032, 1.706, 15.31], [6.029, 2.026, 8.917], [1.207, 5.134, 13.606], [9.2, 10.286, 6.166], [0.765, 9.413, 9.562], [1.195, 3.6, 9.968], [0.474, 9.72, 11.102], [9.614, 5.577, 7.827], [8.283, 1.544, 13.96], [3.347, 0.591, 11.57], [9.617, 2.127, 9.497], [6.267, 6.156, 8.356], [0.439, 4.084, 14.6], [4.55, 5.86, 6.446], [4.618, 0.345, 10.533], [10.116, 6.56, 5.459], [7.469, 5.895, 6.14], [5.995, 3.833, 6.917], [8.076, 2.392, 7.374], [6.002, 0.545, 9.62], [3.757, 8.43, 15.116], [9.087, 5.544, 6.251], [8.768, 1.407, 10.658], [3.85, 4.76, 8.617], [10.292, 8.366, 11.71], [0.286, 6.095, 12.675], [4.894, 6.492, 10.641], [10.219, 6.772, 11.347], [6.465, 2.39, 7.399], [8.13, 2.679, 11.468], [0.598, 6.564, 9.995], [8.684, 4.653, 16.525], [6.364, 4.302, 19.964], [8.136, 10.353, 18.952], [4.621, 0.507, 21.601], [8.113, 1.769, 23.18], [9.097, 0.446, 17.195], [0.989, 4.78, 19.454], [3.049, 5.42, 16.246], [6.359, 2.92, 23.608], [3.841, 0.639, 15.825], [2.722, 9.333, 16.55], [9.859, 4.355, 22.077], [2.922, 4.678, 19.959], [4.621, 5.757, 21.595], [9.866, 0.479, 23.554], [1.11, 0.513, 21.596], [4.615, 7.017, 23.177], [2.704, 3.353, 16.062], [9.586, 3.569, 17.447], [9.869, 8.17, 23.607], [8.117, 8.485, 21.793], [4.618, 8.484, 21.788], [6.361, 9.717, 19.923], [6.686, 10.143, 17.346], [4.614, 1.769, 23.18], [7.637, 1.713, 19.168], [4.774, 5.272, 19.353], [4.313, 1.762, 18.516], [4.554, 2.519, 16.696], [2.015, 10.06, 11.657], [1.111, 1.77, 23.178], [1.09, 2.649, 18.949], [1.11, 3.237, 21.787], [1.112, 7.02, 23.173], [2.732, 10.074, 19.889], [6.49, 2.241, 16.581], [7.473, 0.798, 15.714], [6.37, 0.479, 23.551], [4.613, 3.231, 21.785], [2.863, 5.728, 23.539], [9.866, 9.607, 22.08], [8.109, 5.763, 21.596], [2.862, 4.35, 22.074], [8.111, 3.236, 21.789], [1.105, 5.76, 21.593], [4.682, 5.801, 15.114], [0.047, 6.578, 19.114], [1.323, 4.947, 17.46], [1.112, 0.668, 19.398], [2.481, 7.213, 17.1], [2.863, 8.167, 23.605], [8.968, 9.701, 14.858], [4.62, 0.089, 19.384], [8.333, 3.757, 15.257], [6.364, 5.728, 23.553], [9.672, 4.214, 20.042], [6.363, 8.169, 23.61], [0.399, 6.93, 17.258], [6.369, 9.603, 22.082], [8.121, 0.512, 21.598], [0.942, 2.77, 16.817], [8.046, 3.573, 19.068], [6.362, 4.354, 22.079], [9.984, 10.077, 19.801], [9.861, 2.921, 23.607], [2.863, 0.478, 23.547], [8.115, 7.017, 23.181], [2.862, 2.919, 23.605], [9.459, 6.048, 16.25], [5.349, 7.01, 18.712], [1.116, 8.487, 21.783], [9.86, 5.729, 23.549], [2.866, 9.603, 22.08], [7.808, 9.301, 12.668], [0.55, 8.912, 17.083], [5.327, 4.302, 13.941], [2.021, 6.038, 14.638], [6.056, 0.07, 14.509], [1.501, 9.775, 14.884], [1.514, 0.717, 17.356], [2.751, 9.182, 13.566], [4.441, 4.483, 17.556], [9.811, 0.333, 11.366], [7.931, 8.142, 18.383], [4.338, 9.268, 17.867], [8.674, 6.942, 19.875], [4.828, 2.511, 14.47], [9.445, 2.95, 13.805], [6.188, 7.746, 15.776], [10.404, 10.288, 15.769], [8.774, 4.53, 12.993], [7.725, 4.599, 11.459], [6.248, 8.274, 17.601]]}, "structure_after_r2SCAN": {"cell_angstrom": [10.5, 10.5, 29.0], "elements": "O O Si O O O O Si Si O O Si O O O Si O O Si Si Si O O Si O O O Si O O Si Si O O O O O Si Si O O O Si Si O O Si O O Si O O O O O O O O O Si O Si Si O O O O Si Si O O Si O Hf O Hf O Hf Hf O O Hf Hf O O O O Hf O O O O O O O Hf O Hf O Hf O Hf O O Hf O O Hf O O O Hf O Hf O O O O O Hf O O O Hf O O O O Hf Hf O Hf Hf Hf O O O Hf O O O O O Hf Li O Li O O O O Li O O O O Li O Nb O Nb O Nb Nb", "tags": "01110100010100111001001000001100110001001010111011101010000110101111011111221112112122221122211211111212211122222222111112111212122112122221122211111111111111111111", "positions_angstrom": [[2.293, 9.936, 7.366], [7.451, 0.487, 10.416], [5.037, 7.378, 14.727], [2.225, 4.376, 12.403], [10.026, 10.475, 7.571], [8.881, 6.064, 10.85], [7.614, 9.796, 6.262], [3.198, 8.731, 6.771], [0.568, 2.601, 8.839], [3.944, 0.323, 13.056], [9.346, 1.275, 5.474], [4.767, 0.888, 14.355], [1.461, 1.271, 8.846], [9.196, 4.045, 5.605], [7.045, 8.038, 11.58], [5.283, 5.389, 9.486], [7.602, 4.925, 17.51], [6.15, 9.936, 8.418], [1.002, 10.329, 8.265], [5.926, 6.996, 11.877], [3.392, 6.002, 7.648], [3.493, 7.612, 7.924], [5.029, 7.533, 13.123], [0.441, 7.893, 5.971], [5.853, 1.203, 6.456], [0.282, 7.858, 7.613], [1.754, 5.787, 7.714], [6.083, 5.442, 6.913], [6.485, 5.5, 12.486], [0.348, 2.612, 12.273], [0.398, 6.431, 8.423], [9.341, 2.633, 6.395], [6.324, 4.333, 10.133], [2.85, 2.083, 11.34], [2.081, 8.043, 5.699], [0.166, 2.857, 7.297], [4.703, 9.292, 6.29], [1.65, 3.167, 11.483], [6.062, 10.117, 6.801], [10.09, 9.16, 5.39], [0.106, 1.695, 15.244], [6.029, 2.026, 8.917], [1.305, 5.121, 13.551], [9.2, 10.286, 6.166], [0.778, 9.412, 9.558], [1.229, 3.61, 9.933], [0.51, 9.729, 11.099], [9.614, 5.577, 7.827], [8.362, 1.536, 13.93], [3.39, 0.591, 11.55], [9.622, 2.146, 9.504], [6.267, 6.156, 8.356], [0.542, 4.054, 14.53], [4.55, 5.86, 6.446], [4.649, 0.325, 10.518], [10.116, 6.56, 5.459], [7.469, 5.895, 6.14], [5.995, 3.833, 6.917], [8.076, 2.392, 7.374], [6.024, 0.545, 9.616], [3.859, 8.422, 15.072], [9.087, 5.544, 6.251], [8.788, 1.411, 10.669], [3.85, 4.76, 8.617], [10.355, 8.372, 11.722], [0.376, 6.097, 12.646], [4.926, 6.479, 10.644], [10.279, 6.786, 11.339], [6.465, 2.39, 7.399], [8.17, 2.666, 11.508], [0.651, 6.574, 9.984], [8.783, 4.691, 16.421], [6.443, 4.294, 19.876], [8.23, 10.356, 18.899], [4.692, 0.505, 21.523], [8.184, 1.767, 23.102], [9.204, 0.419, 17.143], [1.061, 4.741, 19.365], [3.163, 5.404, 16.185], [6.43, 2.918, 23.531], [3.948, 0.632, 15.775], [2.83, 9.326, 16.504], [9.931, 4.352, 21.999], [2.995, 4.661, 19.882], [4.692, 5.755, 21.517], [9.938, 0.476, 23.476], [1.181, 0.51, 21.518], [4.686, 7.014, 23.099], [2.814, 3.335, 16.003], [9.679, 3.593, 17.331], [9.94, 8.168, 23.529], [8.188, 8.483, 21.716], [4.689, 8.482, 21.71], [6.437, 9.711, 19.839], [6.783, 10.128, 17.296], [4.685, 1.767, 23.102], [7.774, 1.726, 19.092], [4.848, 5.263, 19.295], [4.409, 1.748, 18.445], [4.677, 2.524, 16.639], [2.049, 10.081, 11.64], [1.182, 1.767, 23.1], [1.144, 2.629, 18.861], [1.181, 3.234, 21.709], [1.184, 7.018, 23.096], [2.802, 10.074, 19.816], [6.618, 2.237, 16.537], [7.563, 0.762, 15.676], [6.441, 0.476, 23.473], [4.684, 3.229, 21.707], [2.934, 5.725, 23.461], [9.937, 9.604, 22.002], [8.18, 5.76, 21.518], [2.933, 4.348, 21.996], [8.182, 3.233, 21.711], [1.176, 5.758, 21.516], [4.799, 5.804, 15.065], [0.125, 6.546, 19.027], [1.429, 4.935, 17.386], [1.181, 0.651, 19.31], [2.596, 7.19, 17.041], [2.935, 8.165, 23.527], [9.069, 9.676, 14.808], [4.692, 0.082, 19.32], [8.407, 3.804, 15.15], [6.435, 5.725, 23.475], [9.732, 4.198, 19.957], [6.435, 8.166, 23.532], [0.515, 6.919, 17.192], [6.44, 9.6, 22.004], [8.192, 0.509, 21.52], [1.036, 2.767, 16.72], [8.125, 3.593, 18.948], [6.433, 4.352, 22.001], [10.072, 10.057, 19.739], [9.932, 2.919, 23.529], [2.935, 0.476, 23.469], [8.186, 7.015, 23.103], [2.934, 2.916, 23.527], [9.583, 6.069, 16.142], [5.421, 7.004, 18.679], [1.187, 8.484, 21.705], [9.931, 5.726, 23.471], [2.938, 9.6, 22.002], [7.84, 9.305, 12.624], [0.67, 8.898, 17.034], [5.527, 4.304, 13.931], [2.142, 6.01, 14.573], [6.152, 0.054, 14.449], [1.609, 9.76, 14.831], [1.599, 0.707, 17.272], [2.84, 9.14, 13.529], [4.564, 4.472, 17.487], [9.835, 0.329, 11.358], [8.032, 8.137, 18.349], [4.442, 9.262, 17.808], [8.765, 6.925, 19.788], [4.96, 2.496, 14.42], [9.52, 2.939, 13.744], [6.288, 7.752, 15.754], [10.51, 10.269, 15.706], [8.896, 4.548, 12.913], [7.804, 4.612, 11.424], [6.345, 8.263, 17.583]]}, "run_times": ["melt and quench of 2 cells with the learned potential PET-MAD, 64 runs (164 atoms): 2,127 to 5,883 s each on 4 vCPUs (AMD EPYC, Intel Xeon).", "r²SCAN relaxation, 125 runs (164 atoms): 100 to 627 s each on 16 vCPUs (AMD EPYC, Intel Xeon).", "HSE06 single point, 4 runs (164 atoms): 667 to 823 s each on 16 vCPUs (AMD EPYC, Intel Xeon)."]}